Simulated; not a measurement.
{"formula": "V2O5", "space_group": "Pmmn", "property": "orbital make-up of the electronic states", "method": {"name": "r²SCAN+rVV10, with Löwdin's projections of the states", "program": "our DFT code", "known_error": "In our tests on 61 crystals, our DFT code and VASP agreed within 0.05 eV on a centre and 1 point on a share nine times in ten, but another choice of orbitals often changes a share by 10 to 60% of itself, and typically moves a centre by 0.1 eV, or by 0.3 for an early metal's d and 0.7 for a metal's p."}, "notes": ["Our DFT code projects the states on free atoms' orbitals, made orthogonal by Löwdin's method, and our own script averages over energy, so counts and shares are approximate.", "A shell's centre is the mean energy of the middle 80% of its filled states, over all its element's atoms, and its marks are the means around their 10% and 90% points. Its count includes its share of the bonds, so a formally empty shell has one too.", "What a shell has below the lowest energy that is counted, as in the 2s bands of N, O and F, is left out, so its count can be short.", "Energies are from the valence-band top, and states are counted down to −12 eV. A shell may have gaps between its marks, so its centre is a mean and needn't be a level. Weight in a distant band can pull a mark far out, and the centre too.", "The shares of the highest filled and the lowest empty state are means over any states that are degenerate with them. Those within 0.3 eV can differ, since a flatter band nearby can outweigh that state.", "The rest of the states lies in shells that aren't named, such as most elements' outer s, or in no orbital, as between the atoms. Most metals' empty p shells aren't projected on, so their neighbours' counts and shares take in part of that weight.", "The remaining notes are on the crystal's structure and ground state.", "A real form can lie above another if it is made at high pressure or temperature. DFT can also misrank two forms, as r²SCAN puts rutile above anatase, and hcp Co above bcc.", "In our tests on thirteen oxides of pentavalent V, the gap in r²SCAN was from 13% narrower than the measured one to 30% wider, and more often wider."], "caution": "The crystal's structure or ground state is in some doubt; see the notes after the results.", "values": {"filled_shells": {"V 3d": {"electrons_per_atom": 2.9, "centre_eV": -3.29, "lower_mark_eV": -4.8, "upper_mark_eV": -1.6}, "O 2p": {"electrons_per_atom": 4.7, "centre_eV": -2.37, "lower_mark_eV": -4.6, "upper_mark_eV": -0.5}}, "shares_within_0.3_eV_of_the_valence_band_top_percent": {"O 2p": 96, "V 3d": 3, "the rest": 2}, "shares_within_0.3_eV_of_the_conduction_band_bottom_percent": {"V 3d": 89, "O 2p": 10, "the rest": 1}, "shares_of_the_highest_filled_state_percent": {"O 2p": 98, "V 3d": 1, "the rest": 1}, "shares_of_the_lowest_empty_state_percent": {"V 3d": 95, "O 2p": 5}}, "structure": {"origin_choice": 2, "cell": {"a": 3.535, "b": 11.563, "c": 4.222}, "sites": [["V", "4e", 0.25, 0.1018, 0.1119], ["O", "2a", 0.25, 0.25, 1.0065], ["O", "4e", 0.25, 0.1032, 0.4853], ["O", "4e", 0.25, 0.5687, 0.9962]], "relaxed_in": "r²SCAN+rVV10", "starting_structure": "a measured one from the Crystallography Open Database"}, "ground_state": {"method": "r²SCAN+rVV10", "program": "our DFT code", "energy_above_hull_meV_per_atom": 13, "magnetic_order": "none"}, "notes_on_the_results": {"notes": ["The remaining notes are on the crystal's structure and ground state.", "The crystal lies 13 meV per atom above another structure of this formula, one from our own calculations in space group P4/n."]}, "run_times": {"this_property": ["Our DFT code, r²SCAN+rVV10 single point with density of states (14 atoms, 126 k-points, 1,040-point k-mesh for the density of states): 21 s on 16 vCPUs (AMD EPYC)."]}}